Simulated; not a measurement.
{"formula": "CsLi2HoI6", "space_group": "R-3", "property": "relaxed structure and formation energy", "method": {"name": "r²SCAN+rVV10", "program": "our DFT code"}, "notes": ["A learned potential took the relaxation's first steps, and DFT finished it. No distortion of lower symmetry was looked for, except any that an order of spins or orbitals brings, so the crystal may be unstable against one.", "The values with spin–orbit coupling rest on a further run, with no atom moved. All the others leave it out. In our tests on six compounds, our DFT code and VASP differed by 0.01 eV per atom on average in the coupling's effect on the formation energy.", "The hull is built from a list of measured and predicted phases of these elements, in the same method. Most of those were relaxed by a learned potential and then loosely by DFT, which in a few left the potential's cell as it was.", "Our list of phases has no other structure of this formula, so none was compared.", "Ho is calculated as trivalent, with its 4f electrons held in the core, so their moment and levels are left out. Its PAW file is pslibrary's, regenerated with an added f projector that was set by agreement with VASP.", "Holding 4f in the core leaves false steps in formation energy from one lanthanide to the next. The energy above the hull mostly cancels these steps. A frozen 4f shell overstates the lanthanides' contraction. In our r²SCAN tests against measured cells, insulators' volumes were typically 2% too large with Pr or Nd and 1 to 2% too small with Dy to Tm, against 0.5% too large with Y, La or Lu.", "The gap in r²SCAN+rVV10 is usually too narrow, but the 4f levels that are left out, above all Pr's and Tb's, can really lie inside a wide gap, and make the real one narrower still.", "With spin–orbit coupling a gap in r²SCAN+rVV10 is usually too narrow, so it needn't be nearer the real one than the gap without.", "Its values with spin–orbit coupling are our DFT code's without it, plus the changes that VASP finds in r²SCAN, since our DFT code can't add it with our PAW files that hold 4f electrons in the core."], "values": {"formation_energy_eV_per_atom": -1.536, "energy_above_hull_meV_per_atom": 29, "band_gap_eV": 3.78, "gap_is_direct": false, "least_direct_gap_eV": 3.94, "density_g_per_cm3": 4.08, "volume_Å3_per_atom": 43.68, "magnetic_order_without_4f_moments": "none", "formation_energy_with_spin_orbit_eV_per_atom": -1.517, "band_gap_with_spin_orbit_eV": 3.4, "least_direct_gap_with_spin_orbit_eV": 3.55, "dimensions_of_bonding": 3, "is_polar": false, "nearest_neighbours_Å": {"Li–I": 2.98, "Ho–I": 3.0, "Cs–I": 3.81}, "neighbours": {"Cs": "6 I at 3.81 Å", "Li": "6 I (3 at 2.98 and 3 at 3.04 Å) [LiI₆ octahedron]", "Ho": "6 I at 3.00 Å [HoI₆ octahedron]", "I": "2 Li at 2.98 and 3.04 Å, 1 Ho at 3.00 Å and 1 Cs at 3.81 Å"}, "lowest_mixture_of_other_formulas": [{"formula": "Cs2LiHoI6", "space_group": "Fm-3m", "share_of_atoms": 0.5, "formation_energy_eV_per_atom": -1.667, "structure_is_by_analogy": true}, {"formula": "LiI", "space_group": "Fm-3m", "share_of_atoms": 0.3, "formation_energy_eV_per_atom": -1.365, "structure_is_from": "the Materials Project"}, {"formula": "HoI3", "space_group": "R-3", "share_of_atoms": 0.2, "formation_energy_eV_per_atom": -1.611, "structure_is_by_analogy": true}], "energy_above_that_mixture_meV_per_atom": 29}, "structure": {"cell": {"a": 7.437, "c": 27.358}, "sites": [["Cs", "3a", 0, 0, 0], ["Li", "6c", 0, 0, 0.1671], ["Ho", "3b", 0, 0, 0.5], ["I", "18f", 0.0024, 0.3393, 0.8956]], "relaxed_in": "r²SCAN+rVV10", "before_relaxation": {"source": "a calculated one from the Alexandria database", "space_group": "R-3", "cell": {"a": 7.544, "c": 28.024}, "sites": [["Cs", "3a", 0, 0, 0], ["Li", "6c", 0, 0, 0.1676], ["Ho", "3b", 0, 0, 0.5], ["I", "18f", 0.0005, 0.337, 0.8941]]}}, "notes_on_the_results": {"notes": ["Through its 6 I, Li shares edges with 3 Li and 3 Ho. Through its 6 I, Ho shares edges with 6 Li. That count leaves out Cs.", "The formation energy is relative to bcc Cs, bcc Li, hcp Ho (taken without spin, though weak 5d moments would lower that metal by about 20 meV per atom in r²SCAN with 4f frozen) and solid I₂.", "No moments survive from a start with parallel spins.", "The band gap is indirect, from Γ to the zone-boundary point k = (0, 0.5, 1). The least direct gap lies at Γ. Here k is in the reciprocal axes of the conventional cell.", "In VASP's r²SCAN, the gap with spin–orbit coupling is 3.44 eV, against 3.82 eV without it. Its band edges weren't searched for again with spin–orbit coupling, so its gap with that may be too wide."], "on_the_method": {"known_error": "On compounds with a large volume per atom in our tests, it missed measured formation enthalpies by 0.06 eV per atom and volumes by 1.7% on average. Its competing phases and elements may have used any of our builds. Put on one zero, their energies agreed within 0.13 meV per atom in nine of ten, but about one magnetic run in fifty ended in another state."}}, "run_times": {"relaxation_and_ground_state": ["The learned potential PET-OMat, first guess at the structure, which DFT may not use (10 atoms): 10 s on 4 vCPUs (AMD EPYC).", "Our DFT code, r²SCAN+rVV10 single point (10 atoms, 25 k-points, spin-polarised): 22 s on 4 vCPUs (Intel Xeon).", "Our DFT code, r²SCAN+rVV10 relaxation, 2 runs (10 atoms): 10 s (100 k-points, 2 steps) and 14 s (25 k-points, 6 steps) on 16 vCPUs (Intel Xeon).", "Our DFT code, r²SCAN+rVV10 single point with band energies (10 atoms, 25 k-points, bands at 51 k-points): 10 s on 16 vCPUs (Intel Xeon).", "Our DFT code, r²SCAN+rVV10 single point with band energies (10 atoms, 25 k-points, bands at 25 k-points): 29 s on 4 vCPUs (Intel Xeon)."]}}